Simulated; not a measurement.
{"step": "HCl* + O* → OH* + Cl*", "face": "NiSi(010)", "about": "Part of a network of reactions for the thermal atomic layer deposition of NiSi on itself. The slab was cut from the crystal at rev-vdW-DF2's lattice (a = 5.156, b = 3.364, c = 5.600 Å), and is 6.7 Å thick, with its lowest 40% of atoms held and Ni and Si outermost. In rev-vdW-DF2 its surface energy is 16% above that of the lowest face that was tried, (111), at chemical potentials midway between those of the film's equilibria with its two neighbouring solids. In rev-vdW-DF2's tests of this slab with Cl, CO and an adatom, a finer k-mesh than the energies' moved an energy of adsorption by up to 0.01 eV (0.9%), a wider cell (where the site was the same) by 0.05 eV (3.9%), and more held layers by 0.03 eV (2.3%), where the percentages are of those energies' mean size. Large adsorbates in the wide cell also shift the top atoms sideways, by up to 0.5 Å, which those tests don't cover. ", "method": "Plane-wave PAW DFT in our DFT code. rev-vdW-DF2 made the structures and vibrations, from starts that learned potentials proposed, and r²SCAN+rVV10, optB88-vdW and RPBE are single points on those structures. optB88-vdW is close kin to rev-vdW-DF2, so their agreement shows little, and RPBE has no dispersion, so it binds large fragments too weakly. A star marks what is adsorbed. Each fragment is alone in its cell on a clean face, where a film that grows is crowded and rough. Energies are electronic, with no zero-point energy unless they say so. The slab is Ni40Si40, with its lowest 32 atoms held, in a cell of 1.16 nm² by 22.5 Å, with a dipole correction. Its k-mesh is 2×2 shifted for structures and 3×3 shifted for energies, which are extrapolated from a Gaussian smearing of 0.2 eV. Each energy had a search for lower electronic states. rev-vdW-DF2's also tested for a magnet, and the other methods have spin only where it found one. Wavenumbers are with the slab held still, so by the reduced mass the stretch of a bond to one of its atoms is too low, by up to about half where that atom is much the lighter. Reactants and products are each at their lowest found, and apart, from runs that aren't among those timed here. Atoms count as bonded within 1.22 times the sum of their covalent radii plus 0.1 Å, and hollows of different stacking aren't told apart.", "search": "The learned potential PET-MAD began 18 scans and 40 guesses with the bonds half made, and refined the lowest, which it also tried at 24 other places. Another learned potential climbed from 32 copies of the lowest tops. DFT tried 3 of the lowest paths, and a lower one may exist. Moves between sites and conformers are taken to be faster than the step. One calculator jumped between all these structures, which is the likely cause of any warning on its trajectory's energy.", "known_errors": ["Against 15 barriers of small molecules on Ru, Rh, Ir and NiAl, derived from measurements (three are those of functionals that match molecular beams, one of them RPBE), the mean absolute error was 0.41 eV (46% of the mean size) in rev-vdW-DF2, 0.50 (55%) in r²SCAN+rVV10, 0.35 (39%) in optB88-vdW and 0.16 (18%) in RPBE. On average rev-vdW-DF2 put the 7 from the gas 0.56 eV (77%) too low, the 5 splittings on the surface 0.29 eV (31%) too low and the 3 recombinations 0.28 eV (22%) too high. In rev-vdW-DF2, 29 differences between them of over 0.2 eV (0.87 on average) were 58% off, and 86% had the right sign. So rev-vdW-DF2 missed our pass mark (0.2 eV and 25%, with differences under 50% off and 85% right in sign). RPBE met it. Trends between faces are barely tested. No measured case had a halogen, a precursor or a large ligand, or was on Mo or a silicide.", "A random 162 steps were searched again on PET-MAD alone, about three times as hard and from another seed. In rev-vdW-DF2 its top was over 0.1 eV lower (about 14% of a typical barrier) in 24, and that much higher in 11. Only 10 of the lower ones were converged saddles that lead to the products, and those were at most 0.5 eV lower.", "As a test of the program alone, VASP made r²SCAN+rVV10 single points on the same structures for 1099 steps of smaller fragments without spin. Its barriers differed from our DFT code's by a mean 0.004 eV (0.6% of their mean size), and by at most 0.03."], "outcome": "The top is a saddle that was converged on DFT's forces, with a negative curvature along its mode. DFT relaxations from its two sides gave the structures before and after it. Those could stop at 0.05 eV/Å, so either may be a shelf and no true minimum.", "top_above_the_reactants_eV": {"rev-vdW-DF2": -0.03, "r²SCAN+rVV10": 0.0, "optB88-vdW": -0.01, "RPBE": 0.03, "range": "0.06 eV, of values near zero (0.03 eV without RPBE)"}, "reaction_energy_eV": {"rev-vdW-DF2": -1.07, "r²SCAN+rVV10": -1.28, "optB88-vdW": -1.02, "RPBE": -1.06, "range": "0.26 eV, 23% of their mean size (0.26 eV without RPBE)", "signs": "agree"}, "rates": {"about": "By transition-state theory, at kT/h over the highest in free energy of the top and the two sides, with no tunnelling, diffusion or count of equivalent paths. Where two fragments meet, a constant is per site, and is to be multiplied by both coverages. The adsorbate's atoms vibrate harmonically on a rigid slab, with imaginary modes and those under 50 cm⁻¹ raised to that, which understates the entropy of what is loosely bound.", "°C": [200, 300, 400], "forward": {"rev-vdW-DF2_zero_point_change_to_the_top_eV": 0.0, "rev-vdW-DF2_prefactor_over_the_top_at_300_°C_per_s": "3.0e+11", "log10_rate_constant_per_s": {"rev-vdW-DF2": [11.9, 11.8, 11.7], "r²SCAN+rVV10": [11.6, 11.5, 11.5], "optB88-vdW": [11.7, 11.6, 11.5], "RPBE": [11.2, 11.2, 11.2], "range": [0.7, 0.6, 0.5], "range_without_RPBE": [0.3, 0.3, 0.2]}}, "backward": {"rev-vdW-DF2_zero_point_change_to_the_top_eV": -0.11, "rev-vdW-DF2_prefactor_over_the_top_at_300_°C_per_s": "1.3e+12", "log10_rate_constant_per_s": {"rev-vdW-DF2": [2.2, 3.9, 5.1], "r²SCAN+rVV10": [-0.3, 1.9, 3.4], "optB88-vdW": [2.5, 4.2, 5.4], "RPBE": [1.6, 3.4, 4.7], "range": [2.8, 2.3, 2.0], "range_without_RPBE": [2.8, 2.3, 2.0]}}}, "in_rev-vdW-DF2": {"apart": {"HCl*": "no bond to the slab", "O*": "O to 2 Si", "Cl*": "Cl to 1 Si", "OH*": "O to 1 Si"}, "along_the_path": {"before": {"eV_against_the_top_on_the_structures_mesh": -0.06, "parting_Cl1–H2_Å": 1.32, "forming_H2–O3_Å": 1.83, "bonded": "O to 2 Si"}, "top": {"eV_against_the_top_on_the_structures_mesh": 0.0, "parting_Cl1–H2_Å": 1.42, "forming_H2–O3_Å": 1.46, "bonded": "O to 2 Si"}, "after": {"eV_against_the_top_on_the_structures_mesh": -1.07, "parting_Cl1–H2_Å": 2.29, "forming_H2–O3_Å": 0.98, "bonded": "Cl to 1 Si; O to 1 Si"}}, "at_the_top": {"bonds_to_the_slab_Å": {"O3–Si(s)": [1.76, 1.79]}, "own_bonds_Å": {"Cl1–H2": 1.42}, "bader_charge_e": -1.55, "bader_charges_e": {"Cl1": -0.46, "H2": 0.44, "O3": -1.53}, "work_function_eV": {"clean": 5.01, "with_it": 5.07}, "largest_move_of_a_slab_atom_Å": 0.47, "wavenumbers_cm-1": "160i 50 105 245 361 466 804 936 1281", "structure_Å": "Cl1 0.00 0.00 2.45; H2 -0.25 -1.28 1.88; O3 -0.73 -2.39 1.06; Si(s) 0.24 -3.52 0.07; Si(s) -1.77 -1.52 -0.06"}}, "notes": ["In rev-vdW-DF2 the top lies below the reactants or the products, so the barrier is only the rise to the higher of those."], "run_times": ["a search for a fragment's poses with the learned potential PET-MAD (82 atoms): 170 s on 16 vCPUs (AMD EPYC).", "a search for a step's saddles with the learned potential PET-MAD (83 atoms): 2,237 s on 16 vCPUs (Intel Xeon).", "rev-vdW-DF2 search for a saddle and its ends in our DFT code, with the learned potential PET-MAD choosing the steps, 2 runs (83 atoms): 163 to 1,004 s each on 16 vCPUs (AMD EPYC, Intel Xeon).", "rev-vdW-DF2 relaxation of a slab in our DFT code (80 atoms): 40 s on 16 vCPUs (Intel Xeon).", "rev-vdW-DF2 single point on a slab in our DFT code, with a search for lower electronic states, 3 runs (80 to 83 atoms): 25 to 700 s each on 16 vCPUs (AMD EPYC, Intel Xeon).", "r²SCAN+rVV10 single point on a slab in our DFT code, with a search for lower electronic states, 2 runs (80 to 83 atoms): 243 to 262 s each on 16 vCPUs (Intel Xeon).", "optB88-vdW single point on a slab in our DFT code, with a search for lower electronic states, 2 runs (80 to 83 atoms): 44 to 48 s each on 16 vCPUs (AMD EPYC, Intel Xeon).", "RPBE single point on a slab in our DFT code, with a search for lower electronic states, 2 runs (80 to 83 atoms): 28 to 66 s each on 16 vCPUs (AMD EPYC, Intel Xeon).", "searches for saddles and their ends with a learned potential, and not DFT (83 atoms): 10 s on one shared H100.", "rev-vdW-DF2 force constants of an adsorbate by finite differences in our DFT code (83 atoms): 322 s on 16 vCPUs (AMD EPYC)."]}